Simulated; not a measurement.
{"formula": "Lu3(SeO3)4F", "space_group": "P6_3", "property": "refractive index and optical absorption", "method": {"name": "r²SCAN by independent particles, moved to HSE06's gap, without excitons, local fields, phonons or spin–orbit coupling", "program": "dft", "known_error": "In our tests on 54 crystals with direct gaps over 1.2 eV, it missed the refractive index measured below the gap by 3% on average, while Abbe numbers were about a quarter too high, and absorption near the edge was often only half the measured."}, "notes": ["r²SCAN puts lutetium's filled 4f level too high, so it may form the valence top here or mix into it, where a real crystal's doesn't.", "The onsets share the error of HSE06's gap. In our tests on 19 crystals other than halides to which it gave over 6 eV, HSE06 missed the measured gap, mostly an edge of absorption, by 0.65 eV on average, and was usually too narrow.", "The remaining notes are on the crystal's structure and ground state.", "The gap in r²SCAN is typically 20 to 30% too narrow, by our tests."], "caution": "Some of these results are doubtful; see the notes after them.", "structure": {"cell": {"a": 9.918, "c": 7.051}, "sites": [["Lu", "6c", 0.0694, 0.5262, 0], ["Se", "2b", "1/3", "2/3", 0.5943], ["Se", "6c", 0.1374, 0.2999, 0.2798], ["O", "6c", 0.0812, 0.7231, 0.4442], ["O", "6c", 0.0915, 0.4466, 0.2949], ["O", "6c", 0.1236, 0.7646, 0.0712], ["O", "6c", 0.1585, 0.5428, 0.7015], ["F", "2b", "1/3", "2/3", 0.0308]], "relaxed_in": "r²SCAN", "starting_structure": "a measured one from the Crystallography Open Database"}, "values": {"refractive_index_at_long_wavelengths": 1.82, "electronic_permittivity": 3.3, "refractive_index_at_589_nm": 1.84, "refractive_index_at_589_nm_by_polarisation": {"across c": 1.83, "along c": 1.86}, "birefringence_at_long_wavelengths": 0.028, "birefringence_at_589_nm": 0.029, "abbe_number": 44, "onset_of_direct_absorption_at_1_per_μm_eV": 6.29, "onset_above_band_gap_eV": 0.05, "onset_of_direct_absorption_at_10_per_μm_eV": 6.35, "direct_absorption_at_589_nm_per_μm": 0, "efficiency_of_an_ideal_solar_cell_0.5_μm_thick_by_direct_absorption_percent": 0.0}, "ground_state": {"method": "r²SCAN", "program": "dft", "energy_above_hull_meV_per_atom": 0, "magnetic_order": "none"}, "notes_on_the_results": {"notes": ["Every transition is moved up by 1.06 eV, which makes the least direct gap 6.25 eV, as in HSE06. That is also its band gap.", "The transition across r²SCAN's least direct gap, at Γ, is forbidden or nearly so: its Kane energy 2|p|²/m is under 0.01 eV. The first transition at that point whose mean Kane energy is 1 eV or more lies 0.07 eV higher.", "The polarisations' onsets lie close together: their spread, from where one reaches 1 per μm to where all do, is 0.03 eV.", "Up to 13 eV, the mean ε₂, smoothed by 0.1 eV, has peaks of 4.5 at 7.8 eV and 3.8 at 9.8 eV.", "Spin–orbit coupling, which is left out, narrows the band gap by 0.06 eV, and may move the onsets by as much."]}, "run_times": {"this_property": ["HSE06 single point with band energies (40 atoms, 12 k-points, bands at 5 k-points): 77 s on 32 vCPUs (Intel Xeon).", "r²SCAN single point with independent-particle optics (40 atoms, 36 k-points, 373 bands, k·p interpolation between the k-points): 5.2 min on 4 vCPUs (Intel Xeon).", "r²SCAN single point with independent-particle optics (40 atoms, 36 k-points, 1 k-point for the optics, 108 empty bands): 3.7 min on 4 vCPUs (Intel Xeon).", "Together these used 77 vCPU-minutes."]}}